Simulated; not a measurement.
{"formula": "LaTi11O20", "space_group": "P-1", "property": "refractive index and optical absorption", "method": {"name": "r²SCAN+U by independent particles, moved to HSE06's gap, without excitons, local fields, phonons or spin–orbit coupling", "program": "dft", "known_error": "We have no test on magnets, and in our tests on 54 other crystals with direct gaps over 1.2 eV, it missed the refractive index measured below the gap by 3% on average."}, "notes": ["In a magnet one shift for all transitions is crude, and those within an ion's own shell, which colour many such crystals, are missing. r²SCAN+U misplaces the f levels of La, so the transitions from or to them are unreliable.", "HSE06 can hold up moments and open a false gap in a compound that is really a metal, as many with one d electron or a mixed valence are.", "The onsets share the error of HSE06's gap. In our tests on seven magnetic oxides of Ti or V, HSE06's gap was 0.9 to 2.2 eV wider than the measured one.", "Coordinates of k are in the reciprocal axes of the conventional cell.", "The remaining notes are on the crystal's structure and ground state.", "r²SCAN+U can choose the wrong magnetic order, or give one to a crystal that really has none.", "A U can give moments to a compound with one d electron that really has none, as it does the metal SrVO₃, and VO₂, whose ions really pair."], "values": {"refractive_index_at_long_wavelengths": 2.67, "electronic_permittivity": 7.14, "refractive_index_at_589_nm": 2.15, "refractive_index_at_589_nm_by_polarisation": {"at 46° from b": 1.84, "at 36° from c": 2.29, "at 36° from a": 2.41}, "birefringence_at_long_wavelengths": 0.328, "birefringence_at_589_nm": 0.573, "abbe_number": null, "onset_of_direct_absorption_at_1_per_μm_eV": 1.31, "onset_above_band_gap_eV": 0.02, "onset_of_direct_absorption_at_10_per_μm_eV": 1.56, "direct_absorption_at_589_nm_per_μm": 26, "efficiency_of_an_ideal_solar_cell_0.5_μm_thick_by_direct_absorption_percent": 32.5}, "structure": {"cell": {"a": 7.12, "b": 7.764, "c": 13.318, "alpha": 89.6, "beta": 92.59, "gamma": 104.5}, "sites": [["La", "2i", 0.0493, 0.1732, 0.2281], ["Ti", "2i", 0.1343, 0.3597, 0.7137], ["Ti", "2i", 0.1727, 0.5682, 0.0723], ["Ti", "2i", 0.1912, 0.2896, 0.9215], ["Ti", "2i", 0.1859, 0.4298, 0.4842], ["Ti", "2i", 0.1885, 0.0671, 0.5691], ["Ti", "2i", 0.1909, 0.9258, 1.0005], ["Ti", "2i", 0.1925, 0.8036, 0.4119], ["Ti", "2i", 0.467, 0.5663, 0.2892], ["Ti", "2i", 0.4805, 0.7867, 0.6306], ["Ti", "2i", 0.486, 0.71, 0.871], ["Ti", "2i", 0.4947, 0.0785, 0.7933], ["O", "2i", -0.0088, 0.5971, 0.1719], ["O", "2i", -0.0049, 0.1053, 0.6752], ["O", "2i", -0.0005, 0.1693, 0.4807], ["O", "2i", -0.002, 0.6831, 0.9687], ["O", "2i", 0.0084, 0.5559, 0.4014], ["O", "2i", 0.0235, 0.0429, 0.9039], ["O", "2i", 0.316, 0.3624, 0.3716], ["O", "2i", 0.3235, 0.9488, 0.6685], ["O", "2i", 0.3222, 0.3309, 0.6027], ["O", "2i", 0.3253, 0.8827, 0.8702], ["O", "2i", 0.3268, 0.6849, 0.5198], ["O", "2i", 0.326, 0.4382, 0.1702], ["O", "2i", 0.3272, 0.5361, 0.9536], ["O", "2i", 0.3396, 0.823, 0.0984], ["O", "2i", 0.3377, 0.179, 0.0283], ["O", "2i", 0.3381, 0.2532, 0.7975], ["O", "2i", 0.3394, 0.0405, 0.4449], ["O", "2i", 0.3465, 0.7672, 0.3064], ["O", "2i", 0.3525, 0.6033, 0.7318], ["O", "2i", 0.3699, 0.1122, 0.2331]], "relaxed_in": "r²SCAN+U (U = 1.4 eV on Ti)", "starting_structure": "a guess, made by putting other elements into another crystal's structure, and relaxing or resizing it with learned potentials"}, "ground_state": {"method": "r²SCAN+U", "program": "dft", "energy_above_hull_meV_per_atom": 15, "magnetic_order": "antiferromagnetic"}, "notes_on_the_results": {"notes": ["Every transition is moved up by 0.58 eV, which makes the least direct gap 1.31 eV, as in HSE06. The band gap in HSE06 is 1.29 eV, and without phonons nothing is absorbed between the two. The calculated cell is nearly 2 copies of a smaller one, whose bands it folds together, so the least direct gap here may be an indirect gap of that smaller cell.", "The transition across r²SCAN+U's least direct gap, at the zone-boundary point k = (0, 0.5, −0.5) in this cell's folded zone, is forbidden or nearly so: its Kane energy 2|p|²/m is under 0.01 eV. No transition at that point up to 3.0 eV higher has a mean Kane energy of 1 eV.", "Some polarisation reaches 1 per μm at 1.31 eV, and at 1.42 eV all of them do, a spread of 0.11 eV. The first polarisation lies at 52° from a and the last at 39° from a, 89° apart.", "Up to 8 eV, the mean ε₂, smoothed by 0.1 eV, has peaks of 7.6 at 1.8 eV and 5.8 at 5.7 eV.", "Light of 589 nm lies above the direct gap, so the index there is the real part of a complex one, which we haven't tested and which can change fast with the wavelength. The mean index doesn't rise from 656 nm to 486, where it is 2.80 and 1.88, so it has no Abbe number.", "Sunlight (AM1.5G) offers 36.0 mA/cm² above the band gap of 1.29 eV, of which a film 500 nm thick on a mirror, with no reflection at its front, absorbs 35.5. With only the radiative loss of a perfect absorber with that gap, a film's efficiency would be 32.5%."]}, "run_times": {"this_property": ["HSE06 single point with band energies (64 atoms, 8 k-points, bands at 8 k-points, spin-polarised): 4.8 min on 32 vCPUs (AMD EPYC).", "r²SCAN+U single point with independent-particle optics (64 atoms, 64 k-points, 562 bands, k·p interpolation between the k-points, spin-polarised): 14 min on 16 vCPUs (AMD EPYC).", "r²SCAN+U single point with independent-particle optics (64 atoms, 64 k-points, 1 k-point for the optics, 212 empty bands, spin-polarised): 38 min on 16 vCPUs (AMD EPYC).", "Together these used 17 vCPU-hours."]}}